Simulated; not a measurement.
{"formula": "Ca5YPd6", "space_group": "Cmmm", "property": "relaxed structure and formation energy", "method": {"name": "r²SCAN", "program": "dft", "known_error": "On alloys and other crystals with few anions or none in our tests, it missed measured formation enthalpies by 0.05 eV per atom and volumes by 1.5% on average. Its competing phases and elements may have used any of our builds. Put on one zero, their energies agreed within 0.13 meV per atom in nine of ten, but about one magnetic run in fifty ended in another state."}, "notes": ["A learned potential took the relaxation's first steps, and DFT finished it. No distortion of lower symmetry was looked for, except any that an order of spins or orbitals brings, so the crystal may be unstable against one.", "The hull is built from a list of measured and predicted phases of these elements, in the same method. Most of those were relaxed by a learned potential and then loosely by DFT, which in a few left the potential's cell as it was.", "In our tests the cohesive energies of 22 transition metals missed by 0.4 eV per atom on average, and a compound carries its elements' errors in proportion.", "The states at the Fermi level are averaged over about 0.1 eV.", "A label such as Ca1 counts that element's sites, in the structure's order.", "The formation energy is relative to fcc Ca, hcp Y (ferromagnetic in r²SCAN, unlike the real metal; the moments lower that metal by about 40 meV per Y atom) and fcc Pd (ferromagnetic in r²SCAN, unlike the real metal; the moments lower that metal by about 10 meV per Pd atom).", "Our list of phases has no other structure of this formula, so none was compared."], "structure": {"cell": {"a": 4.949, "b": 14.85, "c": 7.03}, "sites": [["Ca", "2a", 0, 0, 0], ["Ca", "4i", 0, 0.3339, 0], ["Ca", "4j", 0, 0.3296, 0.5], ["Y", "2d", 0, 0, 0.5], ["Pd", "4l", 0, 0.5, 0.2669], ["Pd", "8n", 0, 0.1606, 0.2537]], "relaxed_in": "r²SCAN", "before_relaxation": {"source": "a calculated one from the Alexandria database", "space_group": "Cmmm", "cell": {"a": 4.975, "b": 14.922, "c": 7.123}, "sites": [["Ca", "2a", 0, 0, 0], ["Ca", "4i", 0, 0.3339, 0], ["Ca", "4j", 0, 0.3298, 0.5], ["Y", "2d", 0, 0, 0.5], ["Pd", "4l", 0, 0.5, 0.266], ["Pd", "8n", 0, 0.1609, 0.2539]]}}, "values": {"formation_energy_eV_per_atom": -0.714, "energy_above_hull_meV_per_atom": 1, "cohesive_energy_eV_per_atom": 3.98, "band_gap_eV": 0.0, "states_at_fermi_level_per_eV_per_atom": 0.26, "unenhanced_sommerfeld_coefficient_mJ_per_K2_per_mol_of_atoms": 0.62, "density_g_per_cm3": 5.96, "volume_Å3_per_atom": 21.52, "magnetic_order": "none", "dimensions_of_bonding": 3, "is_polar": false, "nearest_neighbours_Å": {"Y–Pd": 2.95, "Ca–Pd": 2.98}, "neighbours": {"Ca1": "8 Pd (4 at 2.98 and 4 at 3.11 Å), 4 Ca at 3.49 Å and 2 Y at 3.51 Å", "Ca2": "8 Pd (4 at 3.05, 2 at 3.10 and 2 at 3.13 Å) and 6 Ca (2 at 3.49, 2 at 3.51 and 2 at 3.52 Å)", "Ca3": "8 Pd (2 at 3.01, 4 at 3.02 and 2 at 3.05 Å) and 4 Ca (2 at 3.42 and 2 at 3.52 Å)", "Y": "8 Pd (4 at 2.95 and 4 at 2.97 Å) and 6 Ca (2 at 3.51 and 4 at 3.54 Å)", "Pd1": "2 Y at 2.97 Å, 6 Ca (2 at 3.01, 2 at 3.10 and 2 at 3.11 Å) and 5 Pd (1 at 3.28 and 4 at 3.44 Å)", "Pd2": "1 Y at 2.95 Å, 7 Ca at 2.98 to 3.13 Å and 6 Pd at 3.44 to 3.63 Å"}, "lowest_mixture_of_other_formulas": [{"formula": "CaPd", "space_group": "Cmcm", "share_of_atoms": 0.5, "formation_energy_eV_per_atom": -0.67, "structure_is_by_analogy": true}, {"formula": "Ca2YPd3", "space_group": "Cmmm", "share_of_atoms": 0.5, "formation_energy_eV_per_atom": -0.76, "structure_is_from": "Alexandria"}], "energy_above_that_mixture_meV_per_atom": 1}, "notes_on_the_results": {"notes": ["The relaxed crystal is itself among the listed phases, one from Alexandria.", "No lower state came from starting with parallel spins."]}, "run_times": {"relaxation_and_ground_state": ["The learned potential PET-MAD, first guess at the structure, which DFT may not use (12 atoms): 16 s on 4 vCPUs (AMD EPYC).", "r²SCAN single point, 4 runs (12 atoms): from 18 s (48 k-points, spin-polarised) to 25 s (144 k-points, spin-polarised, light settings) on 4 vCPUs (AMD EPYC), summing to 87 s.", "r²SCAN single point (12 atoms, 360 k-points): 9 s on 16 vCPUs (AMD EPYC).", "r²SCAN relaxation (12 atoms, 144 k-points, 4 steps): 9 s on 16 vCPUs (Intel Xeon).", "r²SCAN single point with band energies (12 atoms, 200 k-points, bands at 190 k-points): 16 s on 16 vCPUs (AMD EPYC).", "Together these used 16 vCPU-minutes."]}}